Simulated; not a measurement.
{"material": "amorphous SiO₂/largely crystalline HfO₂ with an oxide layer of 75% Rb and 25% Ge", "family": "dipole layers between amorphous silica and largely crystalline hafnia", "design": {"dopant": "Rb", "codopant": "Ge", "share": 25}, "added_cations_1e14_per_cm2": {"Ge": 1.81, "Rb": 5.44}, "method": "Learned potentials made this structure. NEP89 quenched the two films, and PET-MAD relaxed them, and then, with every mass set to 25 u, melted the middle of the stack at 5000 K, held it at 3200 K for 4.5 ps, cooled it to 1400 K in 9 ps and then to 100 K, and relaxed it. r²SCAN at 500 eV (PAW, Γ point, dipole correction) then relaxed it for up to 12 steps, towards 0.12 eV/Å. Atoms tagged 0 stayed where the potentials put them, and those tagged 2 moved as one body. The undoped stacks' and crystalline oxides' values were calculated beforehand in the DFT code, with the same PAW files. A threshold shift is the vacuum step of a blank, which is the same stack with a layer of HfO₂, less this stack's.", "check_against_measurements": "This method missed its check: for six elements, differences between mean shifts were 0.32 V off, where 0.25 was allowed and predicting no change gives 0.44. That supports a large change's direction, and not its size. The other quantities are unchecked. No measured shift was compared for Ge. No measured shift was compared for Rb.", "limits": "There is no silicon channel, gate metal or fixed charge, and the layer was put at the interface by hand. The potentials have no explicit long-range electrostatics. PET-MAD's energies favour large dipoles more than r²SCAN's do, so it probably exaggerates differences between layers. The slab's free faces can set its gap. The melt's height is fixed by an assumed volume for each oxide, which the added thickness mostly repeats.", "note": "This is one small glass. Its step scatters from glass to glass by 0.6 to 1.2 V, depending on the layer, so only the mean of many is a prediction. A state's shares are as the DFT code divides it among the atoms, and another division would give other shares.", "zero_of_the_shifts": "The blank only adds HfO₂ to HfO₂, which should shift nothing, yet its vacuum step lies 0.26 ± 0.05 V from that of the stack with no layer, for an unknown cause. So the zero of these shifts is unsure by about that much, and those from the blank were mostly more negative than the measured ones.", "threshold_shift_of_all_cells_V": {"mean": -1.638, "standard_error": 0.102, "cells": 123, "mean_from_the_stack_with_no_layer": -1.373}, "r2SCAN": {"vacuum_step_hafnia_less_silica_eV": -2.853, "slab_gap_eV": 2.414, "highest_filled_state_shares": {"O": 0.93, "Si": 0.06, "Hf": 0.0, "Ge": 0.0, "Rb": 0.01}, "lowest_empty_state_shares": {"O": 0.48, "Si": 0.0, "Hf": 0.39, "Ge": 0.13, "Rb": 0.01}, "threshold_shift_V": 1.235, "largest_force_left_eV_per_angstrom": 0.112, "dopants": {"Ge": {"effective_coordination_number": 4.83, "oxygen_bond_angstrom": 1.863, "share_of_its_oxygens_on_Si": 0.0, "share_of_its_oxygens_on_Hf": 1.0}, "Rb": {"effective_coordination_number": 5.3, "oxygen_bond_angstrom": 2.882, "share_of_its_oxygens_on_Si": 0.62, "share_of_its_oxygens_on_Hf": 0.45}}, "Si_O_Si_bridges": 45, "oxygens_on_one_Si": 6, "O_O_bonds": 0}, "structure_from_the_learned_potentials": {"cell_angstrom": [10.5, 10.5, 29.0], "elements": "O O O O Si O Si O O O O O Si O O Si Si Si O Si Si O O O Si O Si O O Si O O O Si O O O O O Si Si O O Si O O O O O Si Si O O O O O O Si Si O Si O O O Si Si O O Si O O Si O O Hf Hf O O O O O O O O O Hf Hf O Hf O Hf Hf Hf Hf O O Hf O Hf O O O O O O O O Hf Hf O Hf Hf Hf O O O Hf O O O O O O Hf O Hf O O O O O O Hf Hf O O O Hf O O O O Hf Hf Ge Rb O Rb O O Rb Rb O O Rb O Rb O Ge", "tags": "101100001101111010111001000011101101111100010001011101000000111001010010112112121122211212111222212212111212222211222221211211111212212111122212111111111111111", "positions_angstrom": [[4.445, 8.639, 9.629], [8.443, 6.073, 7.697], [4.424, 6.321, 12.699], [5.27, 9.923, 11.864], [9.724, 2.888, 8.179], [2.887, 0.908, 7.883], [4.263, 3.494, 6.851], [10.034, 6.24, 5.687], [1.71, 6.552, 13.068], [4.11, 0.18, 14.158], [4.219, 4.968, 6.184], [8.662, 6.023, 10.429], [3.5, 1.82, 9.169], [5.244, 6.122, 10.166], [0.286, 3.15, 17.99], [7.697, 0.242, 5.708], [3.152, 1.387, 14.685], [8.454, 5.959, 6.064], [0.635, 9.115, 10.044], [2.983, 3.237, 11.965], [5.29, 5.416, 11.633], [3.634, 6.554, 8.046], [2.22, 6.694, 5.881], [3.201, 2.42, 13.368], [1.938, 1.7, 6.797], [7.77, 4.581, 5.474], [6.352, 8.117, 5.968], [4.83, 7.526, 5.824], [7.494, 4.01, 9.334], [5.242, 9.932, 10.252], [8.758, 3.527, 11.537], [3.028, 2.708, 6.095], [8.879, 8.746, 8.785], [8.616, 5.182, 9.027], [8.655, 2.882, 6.991], [9.149, 1.982, 9.407], [5.656, 8.579, 14.158], [4.398, 4.037, 11.699], [2.735, 2.327, 10.597], [7.947, 2.688, 10.315], [7.491, 9.409, 8.351], [9.236, 10.458, 5.265], [0.541, 7.594, 7.782], [3.025, 7.114, 12.294], [6.641, 9.567, 5.236], [3.904, 3.24, 8.443], [10.012, 4.357, 8.813], [6.758, 9.766, 9.732], [6.643, 8.289, 7.551], [4.027, 7.075, 9.548], [8.476, 5.084, 11.777], [3.242, 8.629, 12.799], [7.672, 0.173, 7.342], [9.716, 5.592, 12.735], [0.144, 10.117, 7.549], [0.609, 8.67, 5.381], [5.844, 3.1, 6.68], [0.024, 8.908, 8.63], [0.727, 7.261, 6.182], [7.322, 1.73, 5.156], [0.772, 5.226, 13.202], [1.6, 4.104, 12.312], [2.851, 6.897, 10.686], [1.306, 0.767, 5.624], [0.179, 10.134, 5.919], [4.645, 9.393, 13.289], [0.671, 2.4, 7.597], [9.764, 5.652, 17.011], [3.73, 6.478, 6.448], [7.495, 7.1, 5.422], [4.596, 0.79, 9.702], [7.357, 3.101, 6.062], [10.225, 5.232, 19.919], [0.156, 0.072, 18.142], [7.49, 7.148, 23.416], [4.057, 2.109, 18.074], [2.792, 6.319, 16.972], [8.638, 1.899, 23.844], [7.54, 2.149, 19.651], [8.964, 3.65, 22.031], [10.424, 1.864, 20.175], [10.37, 8.874, 20.239], [3.388, 5.395, 23.841], [0.99, 3.646, 21.838], [0.951, 8.898, 23.796], [6.323, 0.282, 19.671], [1.303, 0.094, 19.779], [8.639, 8.897, 23.844], [1.326, 3.573, 19.541], [6.239, 3.651, 21.831], [0.995, 6.692, 16.288], [9.545, 3.765, 15.999], [3.897, 5.395, 18.436], [7.49, 3.649, 23.417], [3.394, 8.902, 23.84], [6.198, 8.9, 23.785], [4.83, 8.901, 22.311], [0.615, 4.965, 14.831], [10.082, 8.899, 22.322], [3.393, 1.899, 23.84], [1.017, 8.438, 15.496], [3.709, 3.649, 22.023], [8.108, 4.066, 14.882], [2.499, 8.972, 19.687], [5.686, 8.865, 20.079], [3.714, 7.149, 22.031], [8.413, 3.757, 17.806], [4.829, 1.901, 22.31], [7.493, 0.147, 23.417], [0.949, 1.9, 23.799], [10.081, 1.9, 22.323], [2.243, 3.647, 23.421], [9.324, 8.853, 18.3], [5.172, 0.453, 18.104], [8.962, 7.152, 22.026], [6.193, 5.4, 23.788], [2.243, 7.149, 23.421], [6.24, 7.147, 21.829], [0.992, 7.152, 21.837], [5.383, 6.722, 17.99], [3.713, 0.152, 22.024], [9.667, 10.27, 13.807], [0.504, 7.588, 18.076], [2.248, 0.148, 23.422], [8.105, 10.375, 18.861], [6.354, 6.966, 19.665], [9.397, 1.679, 16.31], [2.5, 1.646, 19.391], [5.119, 2.07, 20.194], [0.946, 5.403, 23.789], [8.253, 7.098, 18.785], [8.636, 5.402, 23.84], [4.827, 5.398, 22.312], [9.242, 1.8, 18.391], [6.197, 1.902, 23.784], [9.043, 9.09, 16.436], [5.372, 3.72, 18.299], [10.452, 10.283, 15.478], [4.978, 5.479, 20.243], [8.966, 0.149, 22.031], [0.992, 0.148, 21.841], [6.241, 0.148, 21.831], [1.398, 7.368, 19.819], [10.077, 5.402, 22.316], [6.393, 3.508, 19.854], [5.355, 4.406, 15.045], [7.425, 5.026, 19.794], [7.746, 7.175, 14.973], [1.666, 0.884, 15.009], [3.844, 2.033, 16.029], [7.379, 1.402, 13.627], [1.235, 0.215, 11.973], [2.804, 3.743, 18.105], [6.855, 5.315, 12.196], [8.762, 8.797, 11.604], [2.326, 5.577, 19.749], [4.093, 8.854, 16.591], [6.891, 1.777, 10.971], [8.923, 5.307, 18.66]]}, "structure_after_r2SCAN": {"cell_angstrom": [10.5, 10.5, 29.0], "elements": "O O O O Si O Si O O O O O Si O O Si Si Si O Si Si O O O Si O Si O O Si O O O Si O O O O O Si Si O O Si O O O O O Si Si O O O O O O Si Si O Si O O O Si Si O O Si O O Si O O Hf Hf O O O O O O O O O Hf Hf O Hf O Hf Hf Hf Hf O O Hf O Hf O O O O O O O O Hf Hf O Hf Hf Hf O O O Hf O O O O O O Hf O Hf O O O O O O Hf Hf O O O Hf O O O O Hf Hf Ge Rb O Rb O O Rb Rb O O Rb O Rb O Ge", "tags": "101100001101111010111001000011101101111100010001011101000000111001010010112112121122211212111222212212111212222211222221211211111212212111122212111111111111111", "positions_angstrom": [[4.389, 8.698, 9.572], [8.443, 6.073, 7.697], [4.37, 6.318, 12.64], [5.292, 9.889, 11.808], [9.724, 2.888, 8.179], [2.887, 0.908, 7.883], [4.263, 3.494, 6.851], [10.034, 6.24, 5.687], [1.683, 6.573, 13.008], [4.039, 0.239, 13.956], [4.219, 4.968, 6.184], [8.593, 6.018, 10.39], [3.511, 1.816, 9.124], [5.27, 6.238, 10.125], [0.314, 3.189, 17.577], [7.697, 0.242, 5.708], [3.096, 1.456, 14.444], [8.454, 5.959, 6.064], [0.638, 9.08, 10.044], [2.961, 3.3, 11.773], [5.261, 5.466, 11.543], [3.634, 6.554, 8.046], [2.22, 6.694, 5.881], [3.162, 2.527, 13.189], [1.938, 1.7, 6.797], [7.77, 4.581, 5.474], [6.352, 8.117, 5.968], [4.83, 7.526, 5.824], [7.479, 3.997, 9.289], [5.239, 9.947, 10.203], [8.709, 3.532, 11.505], [3.028, 2.708, 6.095], [8.881, 8.754, 8.783], [8.605, 5.169, 9.002], [8.655, 2.882, 6.991], [9.145, 1.981, 9.408], [5.546, 8.612, 14.134], [4.374, 4.085, 11.515], [2.685, 2.33, 10.486], [7.917, 2.685, 10.275], [7.491, 9.409, 8.351], [9.236, 10.458, 5.265], [0.541, 7.594, 7.782], [2.993, 7.132, 12.211], [6.641, 9.567, 5.236], [3.904, 3.24, 8.443], [10.012, 4.357, 8.813], [6.758, 9.764, 9.724], [6.643, 8.289, 7.551], [4.014, 7.128, 9.505], [8.414, 5.083, 11.734], [3.196, 8.647, 12.695], [7.672, 0.173, 7.342], [9.703, 5.64, 12.61], [0.144, 10.117, 7.549], [0.609, 8.67, 5.381], [5.844, 3.1, 6.68], [0.024, 8.908, 8.63], [0.727, 7.261, 6.182], [7.322, 1.73, 5.156], [0.754, 5.231, 12.981], [1.58, 4.178, 12.045], [2.827, 6.894, 10.617], [1.306, 0.767, 5.624], [0.179, 10.134, 5.919], [4.588, 9.402, 13.19], [0.671, 2.4, 7.597], [9.736, 5.697, 16.6], [3.73, 6.478, 6.448], [7.495, 7.1, 5.422], [4.606, 0.816, 9.692], [7.357, 3.101, 6.062], [10.262, 5.299, 19.494], [0.174, 0.11, 17.706], [7.546, 7.209, 22.973], [4.101, 2.172, 17.739], [2.749, 6.396, 16.604], [8.694, 1.96, 23.401], [7.565, 2.2, 19.269], [9.02, 3.711, 21.588], [10.462, 1.91, 19.754], [10.411, 8.939, 19.809], [3.444, 5.456, 23.398], [1.046, 3.707, 21.395], [1.007, 8.959, 23.354], [6.352, 0.335, 19.241], [1.324, 0.139, 19.335], [8.695, 8.958, 23.401], [1.348, 3.632, 19.114], [6.294, 3.712, 21.388], [0.971, 6.745, 15.859], [9.543, 3.777, 15.622], [3.91, 5.47, 18.01], [7.546, 3.709, 22.974], [3.45, 8.963, 23.397], [6.253, 8.961, 23.342], [4.886, 8.962, 21.868], [0.651, 4.866, 14.582], [10.137, 8.96, 21.879], [3.449, 1.96, 23.397], [0.953, 8.506, 15.129], [3.765, 3.709, 21.58], [8.101, 4.099, 14.528], [2.514, 9.026, 19.192], [5.688, 8.926, 19.653], [3.77, 7.21, 21.588], [8.437, 3.788, 17.45], [4.885, 1.961, 21.868], [7.549, 0.208, 22.974], [1.005, 1.961, 23.356], [10.137, 1.96, 21.88], [2.299, 3.708, 22.978], [9.328, 8.906, 17.882], [5.225, 0.525, 17.678], [9.018, 7.213, 21.583], [6.249, 5.46, 23.345], [2.299, 7.209, 22.979], [6.296, 7.208, 21.386], [1.048, 7.212, 21.394], [5.412, 6.78, 17.541], [3.769, 0.212, 21.581], [9.623, 10.422, 13.472], [0.474, 7.618, 17.651], [2.304, 0.209, 22.98], [8.134, 10.434, 18.478], [6.366, 7.032, 19.216], [9.335, 1.704, 15.959], [2.524, 1.693, 18.994], [5.147, 2.123, 19.77], [1.001, 5.464, 23.346], [8.261, 7.163, 18.365], [8.691, 5.462, 23.398], [4.883, 5.459, 21.87], [9.247, 1.847, 18.006], [6.253, 1.962, 23.341], [8.959, 9.146, 16.047], [5.424, 3.788, 17.889], [10.396, 10.354, 15.129], [5.008, 5.558, 19.804], [9.022, 0.209, 21.588], [1.048, 0.208, 21.399], [6.297, 0.209, 21.388], [1.414, 7.42, 19.361], [10.133, 5.463, 21.874], [6.445, 3.58, 19.422], [5.377, 4.308, 14.715], [7.455, 5.104, 19.386], [7.51, 7.11, 14.928], [1.612, 0.972, 14.772], [3.821, 2.112, 15.746], [7.238, 1.3, 13.496], [1.172, 0.349, 11.74], [2.85, 3.804, 17.727], [6.799, 5.337, 12.152], [8.777, 8.691, 11.546], [2.364, 5.653, 19.342], [3.954, 8.966, 16.375], [6.833, 1.796, 10.909], [8.939, 5.367, 18.246]]}, "run_times": ["melt and quench of 2 cells with the learned potential PET-MAD, 64 runs (159 atoms): 2,054 to 6,371 s each on 4 vCPUs (AMD EPYC, Intel Xeon).", "r²SCAN relaxation, 125 runs (159 atoms): 105 to 773 s each on 16 vCPUs (AMD EPYC, Intel Xeon).", "HSE06 single point, 4 runs (159 atoms): 440 to 1,208 s each on 16 vCPUs (AMD EPYC, Intel Xeon)."]}